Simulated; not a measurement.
{"formula": "ZnMoO4", "space_group": "P-1", "property": "Seebeck coefficient against doping and temperature", "of": {"carriers": "electrons"}, "method": {"name": "Boltzmann equation at a constant relaxation time, on HSE06's bands with spin–orbit coupling, as our own script fitted them to its levels and r²SCAN's", "program": "The DFT code and BoltzTraP2 26.3.1", "known_error": "In our only tests with gaps over 1 eV in r²SCAN, on three oxides and TiCoSb, whose gaps reach 2.2 eV, it fell short of all 14 measured coefficients, typically by a third. Our checks add no k-points between the lines that a note describes, so a value can occasionally be off by several times what they show, above all where many bands cross near an edge, as in a supercell."}, "notes": ["Each mass is that of one parabolic band with as many electrons and the same conductivity or Seebeck coefficient.", "The values without an axis are for grains of all orientations side by side. In so low a symmetry the axes are the conductivity's principal ones, which are found anew at each doping and temperature.", "While one sign of carrier conducts, the coefficient depends on how the relaxation time changes with energy, and not on its length. The second set of values has scattering in proportion to the density of states, which in doped crystals missed measurements by more, nearly always falling short, and sometimes had the wrong sign.", "The highest power factor is sought among the dopings of 10¹⁷ to 10²¹ per cm³ that give the coefficient the carriers' own sign, and leave the Fermi level within 0.5 eV of the gap.", "Doping only moves the Fermi level in the static crystal's bands, which is crude at 10²¹ per cm³. Phonon drag and polarons are left out, and whether the crystal can be so doped or so heated isn't calculated.", "The remaining notes are on the crystal's structure and ground state.", "In a wide-gap oxide of Ti, V, Nb, Ta, Mo or W, the gap in r²SCAN is typically 0 to 15% below the measured edge of absorption, by our tests."], "values": {"net_doping_per_cm3": [1e+18, 1e+19, 1e+20, 1e+21], "seebeck_coefficient_microvolt_per_K": {"300 K": [-671, -473, -277, -94], "600 K": [-733, -534, -336, -139], "900 K": [-764, -566, -367, -168]}, "seebeck_coefficient_with_scattering_by_density_of_states_microvolt_per_K": {"300 K": [-619, -422, -230, -78], "600 K": [-704, -506, -308, -118], "900 K": [-740, -541, -343, -145]}, "seebeck_coefficient_by_axis_microvolt_per_K": {"best conducting": {"300 K": [-686, -488, -292, -105], "600 K": [-736, -537, -339, -135], "900 K": [-760, -561, -362, -160]}, "second": {"300 K": [-659, -461, -264, -72], "600 K": [-722, -524, -326, -134], "900 K": [-759, -561, -362, -166]}, "third": {"300 K": [-636, -438, -243, -94], "600 K": [-749, -550, -355, -178], "900 K": [-802, -603, -406, -214]}}, "conductivity_over_relaxation_time_1e18_per_ohm_m_s": {"300 K": [0.0058, 0.058, 0.56, 4.4], "600 K": [0.0041, 0.041, 0.4, 3.4], "900 K": [0.003, 0.03, 0.29, 2.5]}, "conductivity_over_relaxation_time_by_axis_1e18_per_ohm_m_s": {"best conducting": {"300 K": [0.0091, 0.091, 0.89, 8.0], "600 K": [0.007, 0.07, 0.69, 6.0], "900 K": [0.0051, 0.051, 0.5, 4.3]}, "second": {"300 K": [0.0064, 0.064, 0.62, 4.3], "600 K": [0.0041, 0.041, 0.4, 3.2], "900 K": [0.0029, 0.029, 0.28, 2.4]}, "third": {"300 K": [0.0018, 0.018, 0.17, 0.95], "600 K": [0.0012, 0.012, 0.11, 0.98], "900 K": [0.00098, 0.0098, 0.097, 0.9]}}, "fermi_level_above_the_conduction_band_bottom_eV": {"300 K": [-0.14, -0.08, -0.02, 0.07], "600 K": [-0.34, -0.22, -0.1, 0.04], "900 K": [-0.56, -0.38, -0.2, -0.01]}, "conductivity_mass_in_electron_masses": {"300 K": [4.9, 4.9, 5.0, 6.4], "600 K": [6.9, 6.9, 7.1, 8.3], "900 K": [9.5, 9.5, 9.6, 11]}, "seebeck_mass_in_electron_masses": {"300 K": [3.9, 3.9, 3.9, 3.3], "600 K": [3.2, 3.2, 3.1, 2.7], "900 K": [2.7, 2.7, 2.7, 2.4]}, "highest_power_factor_over_relaxation_time_1e10_W_per_m_K2_s": {"300 K": 5.5, "600 K": 7.3, "900 K": 7.4}, "doping_at_that_power_factor_per_cm3": {"300 K": 3e+20, "600 K": 5e+20, "900 K": 7e+20}, "seebeck_coefficient_at_that_power_factor_microvolt_per_K": {"300 K": -176, "600 K": -191, "900 K": -195}, "gap_of_these_bands_eV": 5.09}, "structure": {"cell": {"a": 6.955, "b": 8.341, "c": 9.695, "alpha": 96.59, "beta": 107.03, "gamma": 101.72}, "sites": [["Zn", "2i", 0.0321, 0.1144, 0.2875], ["Zn", "2i", 0.2537, 0.6951, 0.91], ["Zn", "2i", 0.4661, 0.3054, 0.512], ["Mo", "2i", 0.0224, 0.2962, 0.625], ["Mo", "2i", 0.3003, 0.3969, 0.1602], ["Mo", "2i", 0.4944, 0.0111, 0.2434], ["O", "2i", 0.0221, 0.123, 0.7143], ["O", "2i", 0.0486, 0.268, 0.143], ["O", "2i", 0.1424, 0.272, 0.4837], ["O", "2i", 0.1519, 0.4805, 0.753], ["O", "2i", 0.235, 0.7011, 0.4613], ["O", "2i", 0.2545, 0.5618, 0.0725], ["O", "2i", 0.2642, 0.8668, 0.7625], ["O", "2i", 0.3398, 0.9048, 0.07], ["O", "2i", 0.3506, 0.1374, 0.3179], ["O", "2i", 0.441, 0.2892, 0.0768], ["O", "2i", 0.4466, 0.4776, 0.3501], ["O", "2i", 0.4498, 0.1345, 0.6462]], "relaxed_in": "r²SCAN", "starting_structure": "a measured one from the Crystallography Open Database"}, "ground_state": {"method": "r²SCAN", "program": "dft", "energy_above_hull_meV_per_atom": 0, "magnetic_order": "none"}, "notes_on_the_results": {"notes": ["The bands are r²SCAN's, corrected by a fit to HSE06's own levels at 37 k-points. Near the edges the fit misses a point that is left out of it by about 6 meV, on average.", "The bands have a gap of 5.09 eV.", "Within 0.3 eV of their bottom, the conduction bands have minima at the zone-boundary point k = (0, 0, 0.5) (one valley), at the zone-boundary point k = (0.5, 0, 0) (one valley, 0.29 eV higher) and at a point near k = (−0.17, 0.29, 0.08) (2 valleys, 0.30 eV higher). Here k is in the reciprocal axes of the conventional cell. Valleys with a barrier of under 15 meV between them count as one. Where two bands cross, the interpolation can make the crossing look like a valley.", "The sums count the calculated bands' states within 1.2 eV of the band edges, with BoltzTraP2's limit on the Fermi function's argument (fd._FD_XMAX) set to 60. For the second set, our script finds the mean squared velocity at each energy in bins of 0.005 meV, on up to eight randomly shifted k-meshes.", "BoltzTraP2 interpolated the bands from 297 k-points that symmetry leaves distinct, and misses further points near the edges by about 2 meV. The crystal's lattice planes lie up to 9.1 Å apart, so each k-point near a band edge was put on a line of 12 across the zone, at right angles to those planes. As a check, the sums were repeated with lines of half as many, and with a Fourier series that is smoother from one line to the next, each time with other random shifts. That changes the given tables of Seebeck coefficients and conductivities by 2% or less, with a coefficient's size taken as at least 86 μV/K and at most 500."]}, "run_times": {"this_property": ["r²SCAN+SOC single point with band energies, 10 runs (36 atoms, 24 k-points): from 35 s (bands at 7 k-points) to 7.7 min (bands at 47 k-points) on 16 vCPUs, summing to 29 min.", "Gaussian-process model of a hybrid's correction to the bands, 3 runs: 1 to 3 s each on 4 vCPUs (Intel Xeon), summing to 6 s.", "HSE06+SOC single point with band energies, 5 runs (36 atoms, 12 k-points, bands at 6 k-points, light settings): 3.8 to 4.6 min each on 32 vCPUs (AMD EPYC), summing to 21 min.", "BoltzTraP2, band interpolation and Boltzmann transport, 3 runs (36 atoms, 38 bands): from 28 s (150 irreducible k-points) to 34 s (297 irreducible k-points) on 4 vCPUs (AMD EPYC), summing to 94 s.", "BoltzTraP2, band interpolation and search for valleys (36 atoms, 38 bands, 72 irreducible k-points): 3 s on 4 vCPUs (AMD EPYC).", "Together these used 19 vCPU-hours."]}}